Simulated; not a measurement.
{"formula": "ScCo2Ga3", "space_group": "P6/mmm", "property": "orbital make-up of the electronic states", "method": {"name": "r²SCAN, with Löwdin's projections of the states", "program": "our DFT code", "known_error": "In our tests on 61 crystals, our DFT code and VASP agreed within 0.05 eV on a centre and 1 point on a share nine times in ten, but another choice of orbitals often changes a share by 10 to 60% of itself, and typically moves a centre by 0.1 eV, or by 0.3 for an early metal's d and 0.7 for a metal's p."}, "notes": ["Our DFT code projects the states on free atoms' orbitals, made orthogonal by Löwdin's method, and our own script averages over energy, so counts and shares are approximate.", "A shell's centre is the mean energy of the middle 80% of its filled states, over all its element's atoms, and its marks are the means around their 10% and 90% points. Its count includes its share of the bonds, so a formally empty shell has one too.", "Energies are from the Fermi level, and states are counted down to −12 eV, or −17 for Sc 3d, Ga 4s and Ga 4p. A shell may have gaps between its marks, so its centre is a mean and needn't be a level. Weight in a distant band can pull a mark far out, and the centre too.", "Densities of states are of both spins, and are converged to about 5%, except beside narrow peaks and in dips. Those at the Fermi level are averaged over about 0.1 eV, so beside a steep edge they take in its tail.", "The rest of the states lies in shells that aren't named, such as most elements' outer s, or in no orbital, as between the atoms. Most metals' empty p shells aren't projected on, so their neighbours' counts and shares take in part of that weight.", "The d shell of Sc is wide enough to take in part of the neighbours' states, so its weight in the filled states and at the Fermi level can be too high.", "The remaining notes are on the crystal's structure and ground state.", "r²SCAN puts the magnetic metals Cr, Fe and Co too low in energy beside many of their compounds, so one that has been made can seem unstable, most of all where that element is among its competing phases.", "r²SCAN can give a metal moments that are too large, or that the real one lacks, and can choose the wrong order."], "values": {"filled_shells": {"Sc 3d": {"electrons_per_atom": 1.8, "centre_eV": -1.8, "lower_mark_eV": -5.5, "upper_mark_eV": -0.2}, "Co 3d": {"electrons_per_atom": 7.9, "centre_eV": -1.79, "lower_mark_eV": -3.3, "upper_mark_eV": -0.5}, "Ga 4s": {"electrons_per_atom": 1.0, "centre_eV": -7.35, "lower_mark_eV": -10.7, "upper_mark_eV": -3.0}, "Ga 4p": {"electrons_per_atom": 2.5, "centre_eV": -4.02, "lower_mark_eV": -8.8, "upper_mark_eV": -1.0}}, "states_at_the_fermi_level_per_eV_per_atom": 0.65, "mean_states_per_eV_per_atom_in_ranges_from_the_fermi_level": {"−1.5 to 0 eV": 1.05, "−0.3 to 0 eV": 0.81, "0 to 0.3 eV": 0.61, "0 to 1.5 eV": 0.47}, "shares_at_the_fermi_level_percent": {"Co 3d": 61, "Sc 3d": 17, "Ga 4p": 17, "Ga 4s": 1, "the rest": 4}, "states_at_the_fermi_level_per_eV_per_atom_of_its_element": {"Sc 3d": 0.68, "Co 3d": 1.19, "Ga 4s": 0.011, "Ga 4p": 0.21}}, "structure": {"cell": {"a": 5.092, "c": 3.899}, "sites": [["Sc", "1a", 0, 0, 0], ["Co", "2c", "1/3", "2/3", 0], ["Ga", "3g", 0.5, 0, 0.5]], "relaxed_in": "r²SCAN", "starting_structure": "a calculated one from the Alexandria database"}, "ground_state": {"method": "r²SCAN", "program": "our DFT code", "energy_above_hull_meV_per_atom": 106, "magnetic_order": "ferrimagnetic"}, "notes_on_the_results": {"notes": ["Within 1.5 eV of the Fermi level the density of states, per eV and atom and averaged over about 0.1 eV, is highest (1.57) at −1.25 eV. It stays above half of that from −1.48 to −0.48 eV. Within 1.5 eV of the Fermi level it is lowest (0.31) at +1.20 eV.", "The remaining notes are on the crystal's structure and ground state.", "Another structure of this formula, one from Alexandria in space group Cmcm, lies 31 meV per atom below the crystal."]}, "run_times": {"this_property": ["Our DFT code, r²SCAN single point with density of states (12 atoms, 320 k-points, 2,025-point k-mesh for the density of states, spin-polarised): 61 s on 16 vCPUs (Intel Xeon)."]}}